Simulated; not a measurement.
{"formula": "Rb2GeOSe2", "space_group": "C2/m", "property": "orbital make-up of the electronic states", "method": {"name": "r²SCAN+rVV10, with Löwdin's projections of the states", "program": "our DFT code", "known_error": "In our tests on 61 crystals, our DFT code and VASP agreed within 0.05 eV on a centre and 1 point on a share nine times in ten, but another choice of orbitals often changes a share by 10 to 60% of itself, and typically moves a centre by 0.1 eV, or by 0.3 for an early metal's d and 0.7 for a metal's p."}, "notes": ["Our DFT code projects the states on free atoms' orbitals, made orthogonal by Löwdin's method, and our own script averages over energy, so counts and shares are approximate.", "A shell's centre is the mean energy of the middle 80% of its filled states, over all its element's atoms, and its marks are the means around their 10% and 90% points. Its count includes its share of the bonds, so a formally empty shell has one too.", "Energies are from the valence-band top, and states are counted down to −12 eV, or −17 for Rb 4p and Ge 4s. A shell may have gaps between its marks, so its centre is a mean and needn't be a level. Weight in a distant band can pull a mark far out, and the centre too.", "The shares of the highest filled and the lowest empty state are means over any states that are degenerate with them. Those within 0.3 eV can differ, since a flatter band nearby can outweigh that state.", "These states are calculated without spin–orbit coupling, which would split Rb 4p and Se 4p.", "The remaining notes are on the crystal's structure and ground state.", "The gap in r²SCAN+rVV10 is typically 20 to 30% too narrow, by our tests."], "caution": "Some of these results are doubtful; see the notes after them.", "values": {"filled_shells": {"Rb 4p": {"electrons_per_atom": 6.0, "centre_eV": -10.17, "lower_mark_eV": -10.3, "upper_mark_eV": -10.0}, "Ge 4s": {"electrons_per_atom": 1.0, "centre_eV": -8.4, "lower_mark_eV": -12.5, "upper_mark_eV": -5.2}, "Ge 4p": {"electrons_per_atom": 1.6, "centre_eV": -4.5, "lower_mark_eV": -11.5, "upper_mark_eV": -1.5}, "O 2p": {"electrons_per_atom": 5.0, "centre_eV": -3.34, "lower_mark_eV": -6.5, "upper_mark_eV": -1.4}, "Se 4p": {"electrons_per_atom": 4.9, "centre_eV": -0.95, "lower_mark_eV": -3.6, "upper_mark_eV": -0.2}}, "shares_within_0.3_eV_of_the_valence_band_top_percent": {"Se 4p": 93, "O 2p": 3, "Ge 4p": 1, "the rest": 3}, "shares_within_0.3_eV_of_the_conduction_band_bottom_percent": {"Se 4p": 26, "Ge 4s": 16, "O 2p": 3, "Ge 4p": 1, "the rest": 55}, "shares_of_the_highest_filled_state_percent": {"Se 4p": 94, "O 2p": 4, "the rest": 2}, "shares_of_the_lowest_empty_state_percent": {"Se 4p": 21, "Ge 4s": 13, "O 2p": 2, "the rest": 63}}, "structure": {"cell": {"a": 14.153, "b": 6.786, "c": 9.858, "beta": 130.78}, "sites": [["Rb", "4i", 0.0677, 0, 0.309], ["Rb", "4i", 0.2962, 0, 0.187], ["Ge", "4i", 0.3923, 0, 0.8322], ["O", "4g", 0, 0.3112, 0], ["Se", "4i", 0.2031, 0, 0.7631], ["Se", "4i", 0.3924, 0, 0.6006]], "relaxed_in": "r²SCAN+rVV10", "starting_structure": "a calculated one, made by putting other elements into a structure from the Materials Project or the Crystallography Open Database and relaxing it with the learned potential PET-OMat"}, "ground_state": {"method": "r²SCAN+rVV10", "program": "our DFT code", "energy_above_hull_meV_per_atom": 34, "magnetic_order": "none"}, "notes_on_the_results": {"notes": ["What a shell has below the lowest energy that is counted, as in the 2s bands of N, O and F, is left out, so its count can be short. That limit may run through a band here, so the marks and centres of Ge 4p may depend on it.", "The highest energy at which Rb 4p holds most of the states is −9.88 eV, and the next band begins 2.25 eV above that.", "The rest of the states lies in shells that aren't named, such as most elements' outer s, or in no orbital, as between the atoms. At the conduction-band bottom it is so large that the named shells are a poor description. Most metals' empty p shells aren't projected on, so their neighbours' counts and shares take in part of that weight."]}, "run_times": {"this_property": ["Our DFT code, r²SCAN+rVV10 single point with density of states (12 atoms, 5×5×5 k-mesh, 10×10×10 k-mesh for the density of states): 2.2 min on 16 vCPUs (Intel Xeon)."]}}